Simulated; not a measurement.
{"formula": "Y4Ni3Pd", "space_group": "Pm", "property": "plasma frequency and Fermi velocity", "method": {"name": "r²SCAN", "program": "The DFT code and BoltzTraP2 26.3.1", "known_error": "In our tests on 28 metals, its plasma frequencies missed the measured ones by 13% in the median and were mostly too high, most of all in the magnets Fe and FeSn, at 1.7 and 2.6 times the measured."}, "notes": ["BoltzTraP2 interpolated the bands from 872 irreducible k-points. The sums over the Fermi surface are at 300 K, without spin–orbit coupling. The plasma frequency is Drude's, unscreened. All electrons are taken to have one mean free path λ, which isn't calculated. Correlations that make electrons heavier are left out."], "structure": {"cell": {"a": 5.505, "b": 4.211, "c": 7.131, "beta": 90.02}, "sites": [["Y", "1a", 0, 0, 0], ["Y", "1a", 0.2348, 0, 0.5148], ["Y", "1b", 0.5016, 0.5, 0.1438], ["Y", "1b", 0.7268, 0.5, 0.6473], ["Ni", "1a", 0.4869, 0, 0.8631], ["Ni", "1a", 0.7261, 0, 0.3685], ["Ni", "1b", 0.2466, 0.5, 0.7953], ["Pd", "1b", 0.0006, 0.5, 0.2881]], "relaxed_in": "r²SCAN", "starting_structure": "a calculated one from the Open Quantum Materials Database"}, "values": {"plasma_frequency_eV": 3.48, "rms_fermi_velocity_1e5_m_per_s": 3.52, "resistivity_times_mean_free_path_1e-16_ohm_m2": 15.5, "lowest_plasma_frequency_eV": 2.71, "highest_plasma_frequency_eV": 3.94, "resistivity_times_mean_free_path_along_best_axis_1e-16_ohm_m2": 12.6, "resistivity_times_mean_free_path_along_worst_axis_1e-16_ohm_m2": 23.8}, "ground_state": {"method": "r²SCAN", "program": "dft", "energy_above_hull_meV_per_atom": 13, "magnetic_order": "none"}, "notes_on_the_results": {"notes": ["The plasma frequency is 3.94 eV along b, 3.66 along c and 2.71 along a, with a root mean square of 3.48. On their own k-mesh, these sums have 0.77 states per eV and atom at the Fermi level.", "The resistivity times λ is 12.6 × 10⁻¹⁶ Ω m² along b, 13.9 at 2° from the normal to the ab plane and 23.8 at 2° from a, with a harmonic mean of 15.5."]}, "run_times": {"this_property": ["r²SCAN single point with band energies, 5 runs (8 atoms, 280 k-points): from 14 s (bands at 126 k-points) to 32 s (bands at 320 k-points) on 16 vCPUs (AMD EPYC), summing to 2.0 min.", "BoltzTraP2, band interpolation and Boltzmann transport, 3 runs (8 atoms, 4 bands): from 3 s (126 irreducible k-points) to 5 s (872 irreducible k-points) on 4 vCPUs (AMD EPYC), summing to 11 s.", "Together these used 33 vCPU-minutes."]}}